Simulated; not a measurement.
{"formula": "Na3Ac2BiS6", "space_group": "C2/m", "property": "refractive index and optical absorption", "method": {"name": "r²SCAN with spin–orbit coupling, by independent particles, with the shift that would give HSE06's gap without the coupling, and without excitons, local fields or phonons", "program": "dft", "known_error": "In our tests it missed 15 measured gaps of compounds of Tl, Pb or Bi by 0.4 eV on average, mostly too low, and eight refractive indices were 4% too high."}, "notes": ["Each transition is smeared by 0.1 eV, which limits how well an onset is placed.", "The remaining notes are on the crystal's structure and ground state.", "Without spin–orbit coupling, the gap in r²SCAN+rVV10 of a compound of Pb, Bi or Po can be far wider than the real one, as it is in PbTe and Bi₂Te₃.", "With spin–orbit coupling a gap in r²SCAN+rVV10 is usually too narrow, so it needn't be nearer the real one than the gap without."], "structure": {"cell": {"a": 7.339, "b": 12.72, "c": 7.061, "beta": 110.12}, "sites": [["Na", "2a", 0, 0, 0], ["Na", "4g", 0, 0.3401, 0], ["Bi", "2d", 0, 0.5, 0.5], ["Ac", "4h", 0, 0.1673, 0.5], ["S", "4i", 0.2588, 0, 0.741], ["S", "8j", 0.2418, 0.3398, 0.7457]], "relaxed_in": "r²SCAN+rVV10", "starting_structure": "a calculated one from the Alexandria database"}, "values": {"refractive_index_at_long_wavelengths": 2.42, "electronic_permittivity": 5.84, "refractive_index_at_589_nm": 2.62, "refractive_index_at_589_nm_by_polarisation": {"perpendicular to the ab plane": 2.51, "along a": 2.68, "along b": 2.68}, "birefringence_at_long_wavelengths": 0.127, "birefringence_at_589_nm": 0.166, "abbe_number": 7.5, "onset_of_direct_absorption_at_1_per_μm_eV": 3.01, "onset_above_band_gap_eV": 0.11, "onset_of_direct_absorption_at_10_per_μm_eV": 3.07, "direct_absorption_at_589_nm_per_μm": 0, "efficiency_of_an_ideal_solar_cell_0.5_μm_thick_by_direct_absorption_percent": 4.3}, "ground_state": {"method": "r²SCAN+rVV10", "program": "dft", "energy_above_hull_meV_per_atom": 5, "magnetic_order": "none"}, "notes_on_the_results": {"notes": ["Every transition is moved up by 0.41 eV, which without the coupling would make the least direct gap 3.87 eV, as in HSE06. The coupling narrows r²SCAN's least direct gap by 0.86 eV, to 2.61 eV, which the shift makes 3.01 eV. It narrows r²SCAN's band gap by 0.69 eV, and the same change turns the 3.59 eV in HSE06 into 2.91 eV.", "Up to 10 eV, the mean ε₂, smoothed by 0.1 eV, has peaks of 5.5 at 3.3 eV, 5.2 at 3.7 eV, 8.7 at 5.3 eV and 6.7 at 7.3 eV.", "Sunlight (AM1.5G) offers 2.4 mA/cm² above the band gap of 2.91 eV, of which a film 500 nm thick on a mirror, with no reflection at its front, absorbs 1.8 by direct transitions. With only the radiative loss of a perfect absorber with that gap, a film's efficiency would be 4.3%.", "Without the coupling, by the same functional and shift, absorption would reach 1 per μm at 3.87 eV, which is 0.28 eV above its band gap of 3.59 eV; the index at 589 nm would be 2.53; the Abbe number would be 12.0; a film's efficiency would be 0.1%."]}, "run_times": {"this_property": ["r²SCAN single point, 2 runs (12 atoms): 15 s (36 k-points) and 41 s (135 k-points) on 4 vCPUs (Intel Xeon).", "r²SCAN single point with band energies, 3 runs (12 atoms, 36 k-points): from 10 s (bands at 53 k-points) to 23 s (bands at 80 k-points) on 16 vCPUs (Intel Xeon), summing to 44 s.", "HSE06 single point with band energies (12 atoms, 3×3×3 k-mesh, bands at 10 k-points): 15 s on 16 vCPUs (AMD EPYC).", "r²SCAN+SOC single point with band energies (12 atoms, 36 k-points, with a search for the band edges over many further k-points): 3.0 min on 16 vCPUs (AMD EPYC).", "r²SCAN+SOC single point with independent-particle optics (12 atoms, 36 k-points, 972-point k-mesh for the optics, 162 empty bands): 36 min on 32 vCPUs (Intel Xeon).", "r²SCAN single point with independent-particle optics (12 atoms, 36 k-points, 972-point k-mesh for the optics, 81 empty bands): 4.0 min on 16 vCPUs (Intel Xeon).", "r²SCAN single point with independent-particle optics (12 atoms, 4×4×4 k-mesh, 81 empty bands, k·p interpolation between the k-points): 28 min on 4 vCPUs (Intel Xeon).", "Together these used 23 vCPU-hours."]}}